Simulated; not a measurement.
{"formula": "Rb2ZnBr4", "space_group": "P2_1/c", "property": "surface energy and band edges", "of": {"face": "(0 1 0)", "termination": "Br, with Rb at 0.13 Å and Rb at 1.37 Å beneath it as cut"}, "method": {"name": "r²SCAN+rVV10 on a slab", "program": "dft"}, "notes": ["The cut isn't flat, but goes round some atoms.", "The cut breaks 18.1 Rb–Br (3.44 to 4.29 Å) bonds per nm², for the two new faces together.", "The slab is bare and stoichiometric. A learned potential (PET-OMat) chose its cut and starting positions, from which r²SCAN+rVV10 relaxed it, with its middle held.", "The remaining notes are on the crystal's structure and ground state.", "The gap of a halide in r²SCAN+rVV10 is typically 25 to 35% too narrow, by our tests."], "caution": "Some of these results are doubtful; see the notes after them.", "values": {"surface_energy_J_per_m2": null, "ionisation_energy_eV": null, "electron_affinity_eV": null}, "structure": {"cell": {"a": 7.487, "b": 9.576, "c": 15.439, "beta": 120.88}, "sites": [["Rb", "4e", 0.1035, 0.0104, 0.3253], ["Rb", "4e", 0.3409, 0.1186, 0.1065], ["Zn", "4e", 0.3272, 0.7246, 0.0777], ["Br", "4e", 0.1012, 0.6875, 0.6332], ["Br", "4e", 0.2169, 0.6691, 0.4165], ["Br", "4e", 0.344, 0.0241, 0.5813], ["Br", "4e", 0.3304, 0.1897, 0.8041]], "relaxed_in": "r²SCAN+rVV10", "starting_structure": "a calculated one from the Materials Project", "slab": {"atoms": 56, "thickness_A": 19.2, "surface_cell": {"a": 7.49, "b": 13.26, "gamma": 88.1}}}, "ground_state": {"method": "r²SCAN+rVV10", "program": "dft", "energy_above_hull_meV_per_atom": 0, "magnetic_order": "none"}, "notes_on_the_results": {"notes": ["More than 3.5 Å below the face, neighbouring atoms move 0.5 Å against each other as the slab relaxes, so it may no longer be a piece of this crystal. So its figures are unreliable, and none is given as a value."], "on_the_method": {"known_error": "None applies, since it gives no value."}}, "run_times": {"this_property": ["The learned potential PET-OMat, first guess at the structure, which DFT may not use (28 atoms): 13 s on 4 vCPUs (AMD EPYC).", "The learned potential PET-OMat, screening and relaxations of candidate slabs, 3 runs (at most 128 atoms): from 87 s (1 face) to 9.0 min (13 faces) on 16 vCPUs, summing to 13 min.", "r²SCAN+rVV10 relaxation in a fixed cell, 7 runs (cell with vacuum): from 41 s (28 atoms, 6 k-points, 5 steps) to 1.7 min (84 atoms, 4 k-points, 6 steps) on 16 vCPUs, summing to 7.7 min.", "r²SCAN+rVV10 single point, 10 runs: from 9 s (28 atoms, 18 k-points) to 75 s (84 atoms, 6 k-points, cell with vacuum) on 16 vCPUs (AMD EPYC), summing to 4.4 min.", "r²SCAN+rVV10 single point (28 atoms, 4 k-points, cell with vacuum): 34 s on 4 vCPUs (AMD EPYC).", "r²SCAN+rVV10 single point with band energies, 4 runs: from 7 s (28 atoms, 12 k-points, bands at 1 k-point) to 3.5 min (84 atoms, 6 k-points, bands at 12 k-points, cell with vacuum) on 16 vCPUs, summing to 7.5 min.", "r²SCAN+rVV10 single point with band energies (28 atoms, 6 k-points, bands at 1 k-point): 16 s on 4 vCPUs (AMD EPYC).", "HSE06 single point (28 atoms, 6 k-points): 24 s on 32 vCPUs (Intel Xeon).", "HSE06 single point (28 atoms, 4 k-points, cell with vacuum): 43 s on 16 vCPUs (AMD EPYC).", "Together these used 9.2 vCPU-hours.", "These runs were for 4 cuts of its faces together."]}}